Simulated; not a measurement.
{"series": "Al on Sr's site in different crystals", "what_changes": "the host, in order of its band gap", "about": "These values are gathered from the members' own records, and the series may have further members that aren't given here. A pair of members is compared in the methods that have both. The methods disagree on it if two put it in opposite orders, each by more than any stated margin, and it's otherwise too close to tell if one is within that margin. Signs are counted likewise. A percentage is null where the mean size is within the margin. Agreement between methods doesn't show that they're right.", "quantities": [{"quantity": "the donor level, at which it stops being positive, in eV below the conduction-band bottom", "methods_and_checks": ["Each member is one guest atom in a supercell at one k-point, corrected for the cell's size, and usually by a larger cell in r²SCAN, which in narrow gaps has four. With VASP its structures were searched for in PBEsol and relaxed in r²SCAN, with rVV10 where that is named. The hybrids HSE06 and DD-RSH-CAM, in our DFT code, start mainly from those and from each other's, and r²SCAN's levels are set against HSE06's band edges, so the three aren't independent. Spin–orbit coupling is left out. Where an element has several sites, members may be on different ones. A value that isn't settled is left out, and the members' own records have further doubts. On 104 measured levels r²SCAN was 14% of the gap off on average, which passed our mark. It missed on 3d metals on a site and in Ge. On 105 measured levels HSE06 was 13% of the gap off on average, which passed our mark. It missed on 3d metals on a site, on interstitials and in Ge. On 98 measured levels DD-RSH-CAM was 16% of the gap off on average, which passed our mark. It missed on 3d metals on a site, on interstitials, in Ge, on single acceptors, on interstitial hydrogen and on 3d metals. The tests of the method as it's run here weren't blind: the calculation, and our rules for which values count, were refined after results on those cases had been seen, though nothing was fitted to them. In earlier blind tests against measurement, all three passed our mark on hydrogen and missed it on single donors, and r²SCAN passed it on 3d metals and missed it on single acceptors. A level in the gap is never negative, so the tally of signs says nothing here."], "members": [{"member": "SrTiO3 (Pm-3m)", "note": "A hydrogen-like model gives it in r²SCAN and HSE06. The host is probably unstable at 0 K.", "r²SCAN": 0.0, "HSE06": 0.0, "DD-RSH-CAM": 0.36}, {"member": "SrBi2Ta2O9 (Cmc2_1)", "note": "A hydrogen-like model gives it in r²SCAN and HSE06. It isn't settled in DD-RSH-CAM.", "r²SCAN": 0.0, "HSE06": 0.0}], "agreement": {"margin": 0.05, "all methods": {"on_each_member's_sign": {"agree": 0, "disagree": 0, "too_close_to_tell": 2}, "on_each_pair's_order": {"agree": 0, "disagree": 0, "too_close_to_tell": 1}}, "HSE06 against r²SCAN": {"on_each_member's_sign": {"agree": 0, "disagree": 0, "too_close_to_tell": 2}, "on_each_pair's_order": {"agree": 0, "disagree": 0, "too_close_to_tell": 1}, "mean_difference": 0.0, "mean_absolute_difference_as_percent_of_the_mean_size": null, "mean_absolute_difference_in_changes_between_members_as_percent_of_their_mean_size": null}}}, {"quantity": "formation energy from the elements at 0 K, with the Fermi level in mid-gap, in eV", "methods_and_checks": ["The guest comes from its element at 0 K, and any atom that it replaces returns to its own, so no compound limits their chemical potentials. The Fermi level is in the middle of HSE06's gap, and each method has its own lowest charge there. The elements have r²SCAN's structures and magnetic orders in each method, but for weak moments and moves worth under 0.05 eV, and any change that r²SCAN found in a larger supercell is added in each. Unless it's noted otherwise, the r²SCAN and rev-vdW-DF2 values are VASP's, shifted by our DFT code's difference from it on single points in r²SCAN. The HSE06 value comes from the same code and supercells as its levels, with no dispersion forces. The rev-vdW-DF2 value comes from single points in VASP on r²SCAN's structures and spins, at each charge within 0.5 eV of the lowest in r²SCAN. HSE06's and rev-vdW-DF2's formation energies haven't been checked against measurements."], "members": [{"member": "SrTiO3 (Pm-3m)", "note": "The host is probably unstable at 0 K.", "r²SCAN": 1.48, "HSE06": 1.15, "rev-vdW-DF2": 1.53}, {"member": "SrBi2Ta2O9 (Cmc2_1)", "r²SCAN": 1.85, "HSE06": 1.58, "rev-vdW-DF2": 1.99}], "agreement": {"margin": 0.1, "all methods": {"on_each_member's_sign": {"agree": 2, "disagree": 0}, "on_each_pair's_order": {"agree": 1, "disagree": 0}}, "HSE06 against r²SCAN": {"on_each_member's_sign": {"agree": 2, "disagree": 0}, "on_each_pair's_order": {"agree": 1, "disagree": 0}, "mean_difference": -0.3, "mean_absolute_difference_as_percent_of_the_mean_size": 18.0, "mean_absolute_difference_in_changes_between_members_as_percent_of_their_mean_size": 16.2}, "rev-vdW-DF2 against r²SCAN": {"on_each_member's_sign": {"agree": 2, "disagree": 0}, "on_each_pair's_order": {"agree": 1, "disagree": 0}, "mean_difference": 0.095, "mean_absolute_difference_as_percent_of_the_mean_size": 5.7, "mean_absolute_difference_in_changes_between_members_as_percent_of_their_mean_size": 24.3}}}]}